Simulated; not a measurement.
{"property": "capture of carriers at a defect's level", "host": "Hf₀.₅Zr₀.₅O₂ in hafnia's polar orthorhombic form, with Hf and Zr in alternate (001) planes", "formula": "HfZrO4", "space_group": "Pc", "defect": "Ta on a site of Hf next to a vacancy of Zr", "symbol": "Ta_Hf–v_Zr", "level": "(+1/0)", "method": "Every value is calculated by DFT, and not measured, in our plane-wave PAW DFT code. Each is under its method's name: the screened hybrid HSE06; DD-r²SCAN, which is r²SCAN with a share of 1/ε∞ = 0.205 of unscreened exact exchange; the middle-range hybrid HISS; or plain r²SCAN, whose gap is too narrow. The cell has 144 sites, on r²SCAN's lattice, with one mean-value k-point and smooth cutoffs centred on 510 eV (HSE06 and HISS) and 540 eV (DD-r²SCAN and r²SCAN). Each charge's start came from a search of many sites, shapes and spins in r²SCAN and HSE06, on an earlier build. HSE06 relaxed those starts. To find two states that a downhill path joins, one charge's structure is then given the other charge and relaxed. Each method relaxed both states at those spins, and followed each along the line through the minima, with closed shells kept unpolarised. Lower electronic states were searched for at both minima's structures, and not at the other points. The points take a looser SCF tolerance than the default, which moved a test's energy by under 0.2 meV. Where the carrier leaves its orbital on the defect, the difference of the two curves is extended as a straight line. Levels have Kumagai and Oba's correction (Phys. Rev. B 89, 195205), and count from that method's own band edges. The ions beyond the cell are added, as a second vibration that a point charge displaces, to the relaxation energies, Huang–Rhys factors, light, barriers and cross-sections. Cross-sections follow Alkauskas, Yan and Van de Walle (Phys. Rev. B 90, 075202), on each method's anharmonic curves. All take HSE06's electron–phonon coupling with the bands within 26 meV of the edge, uncorrected for the cell's charge, and a point charge's Sommerfeld factor at HSE06's harmonic mean mass. That analysis is by our own code. There is no spin–orbit coupling, dispersion term, vibrational entropy or narrowing of the gap by vibrations.", "lab_check": {"result": "This kind missed most of the marks that were set before it was compared with measurements. Only its levels passed. The figures are HSE06's, mostly for Si, Ge and GaN, and no gate oxide or silicon nitride was checked.", "levels": "Passed in HSE06 and DD-r²SCAN, and missed in the other two. 55 of 57 were found, and missed by 0.13 eV on average (10% of the gap), and by up to 0.67. DD-r²SCAN's missed by 0.13, HISS's by 0.18 and r²SCAN's by 0.28. Differences within a host missed by 0.14 eV, which is 90% of their mean size, though those over 0.2 eV had the right sign in 93% of pairs. The only three in oxides (Ga₂O₃ and ZnO) were all about 0.4 eV too shallow (34 to 71% of their depth). HSE06's gaps of GaN and AlN are 8% too narrow, and the other hybrids' 5 to 16% too wide. Oxides' gaps may be further off.", "relaxation_energies": "Missed. 20 were too large by 0.17 eV on average (53% of the measured mean), as an offset and not a factor, and the other hybrids' were larger still. In GaN about 0.07 eV of that comes from how the measured ones are defined. Changes within a host were good to 28%, and those over 0.1 eV had the right sign in 96% of pairs. Ten phonon energies were 37% too low, largely as they leave out the ions beyond the cell.", "light": "Missed. All 16 energies were too low, by 0.45 eV on average (17%; DD-r²SCAN's missed by 12% and HISS's by 11%) and by up to 1.3 in ZnO, though changes over 0.2 eV within a host all had the right sign. Ten widths in GaN were within 11% on average, but their order was unreliable.", "cross_sections": "Missed badly. 30 of 44 got a value. The 16 that release under three times their relaxation energy were off by a median factor of 10, and by up to 10⁵. The other 14 were off by a median factor of about 6,000, and by up to 10¹⁰ or more, nearly all too low, as were all 7 at attractive centres.", "barriers": "Missed. The cross-sections' own had a value for only 11, which missed by 0.02 eV on average, or as much as their size. Of the 16 classical barriers on the curves, 8 were under 0.1 eV, and the rest were 0.12 to 2.3 eV. So a high barrier or a small cross-section here doesn't show that the real capture is slow."}, "known_error": "A random sample, of 69 levels of 25 defects, was repeated in HSE06 in a cell about twice as large, at one k-point. In gaps over 2 eV the levels moved by 0.3% of the gap on average, the relaxation energies by 1.5% of their mean and the barriers by 5% of theirs. In narrower gaps those were 1.3%, 7% and 27%, the last mostly in a few cases. Cross-sections typically moved under twofold, but at worst by over 10⁵ (in Ge). By the later, fuller set of those repeats, about one in nine distances between the minima, and one in seven Huang–Rhys factors, moved by 10% or more. Searching 26 crossings in all coordinates changed their barriers by about 20% of their mean, and lowered 5 by over 0.1 eV. In a small cell, VASP's HSE06 repeated 172 sums of the two relaxation energies to 0.3% of their mean in the wider gaps, and to 0.5% in the narrower. In one more it ended in another electronic state, and was 55% higher. A barrier that rests on an extended curve is rough. Searching 61 defects again, with three times the random moves, found a lower state at 7 of their 183 stable charges (4%).", "definitions": "Q is the mass-weighted distance along the straight line from the higher charge's minimum (x = 0) to the lower's (x = 1). A charge's relaxation energy is its energy at the other's structure above its own minimum. Its phonon energy is from the cell's curvature along Q about that minimum, and its Huang–Rhys factor counts the phonons in its relaxation. A barrier on the curves is the least classical energy at which the two states meet, with the carrier at its band's edge. Tunnelling or a crossing off the line can make a real activation energy far lower, and a repulsive centre's field adds to it. Marcus's is (released − λ)²/4λ, for the mean relaxation energy λ, where the two are within twofold. A capture is inverted if it releases more than the final charge's relaxation energy. Light's energies are vertical ones, between the level and that band's edge. They're given where they lie in the gap and both charges keep the carrier on the defect, and don't show that it glows. A width is at half height, for a Gaussian. It takes one vibration along the line for all those in the cell, and so is narrower than they would give wherever soft and stiff ones both take part. A cross-section is for direct capture by many phonons alone, into one final structure, and is the coefficient over √(3kT/m), with the density-of-states mass. It leaves out capture through excited or hydrogen-like states, other vibrations, Auger capture and light, so a real one can be far larger. The carrier is taken to be in its band, though many oxides trap holes by themselves. A host's atom between the sites, with an empty site beside it, has sometimes just swung aside by about 1 Å, with its bonds whole. A small v is a vacancy.", "notes_with_values_in_HSE06_unless_they_name_another_method": ["In this host HSE06 traps a hole with no defect, about 0.35 eV from its band's edge. So a defect binds one only by as much as its level is deeper than that.", "Some of these results are doubtful; see the notes after them."], "band_gap_eV": {"HSE06": 5.62, "DD-r²SCAN": 6.33, "HISS": 6.49, "r²SCAN": 4.47}, "level_above_valence_band_eV": {"HSE06": 1.49, "DD-r²SCAN": 1.67, "HISS": 2.01, "r²SCAN": 0.6}, "distance_between_the_minima_u½Å": {"HSE06": 6.34, "DD-r²SCAN": 6.34, "HISS": 6.28, "r²SCAN": 6.46}, "longest_move_of_an_atom_Å": {"HSE06": 1.07, "DD-r²SCAN": 1.07, "HISS": 1.06, "r²SCAN": 1.09}, "part_of_each_relaxation_energy_from_ions_beyond_the_cell_eV": 0.29, "states": [{"charge": 1, "net_spin_μB": 0, "structure_in_HSE06": "One O lies between the sites, with 2 O at 1.42 to 1.43 Å. One Ta lies on a 7-fold site of Hf, with 7 O at 1.94 to 2.22 Å. A 7-fold site of Zr is empty, 1.08 Å from the O and 3.40 Å from the Ta. A 3-fold site of O is empty, 1.76 Å from the O and 5.15 Å from the Ta. The two empty sites are 2.03 Å apart. Those two atoms are 4.03 Å apart.", "relaxation_energy_eV": {"HSE06": 2.43, "DD-r²SCAN": 2.52, "HISS": 3.1, "r²SCAN": 1.42}, "phonon_energy_meV": {"HSE06": 82, "DD-r²SCAN": 82, "HISS": 91, "r²SCAN": 71}, "Huang_Rhys_factor": {"HSE06": 30.0, "DD-r²SCAN": 31.0, "HISS": 34.0, "r²SCAN": 20.0}}, {"charge": 0, "net_spin_μB": 1, "structure_in_HSE06": "One O lies between the sites, with 1 O at 1.31 Å and 1 Hf at 2.39 Å. One Ta lies on a 7-fold site of Hf, with 7 O at 1.94 to 2.21 Å. A 7-fold site of Zr is empty, 1.61 Å from the O and 3.38 Å from the Ta. A 3-fold site of O is empty, 1.08 Å from the O and 5.14 Å from the Ta. The two empty sites are 2.03 Å apart. Those two atoms are 4.92 Å apart.", "relaxation_is_a_rough_one_from_an_extended_curve_in": "HSE06, DD-r²SCAN, HISS and r²SCAN", "relaxation_energy_eV": {"HSE06": 4.49, "DD-r²SCAN": 4.66, "HISS": 5.1, "r²SCAN": 3.96}, "phonon_energy_meV": {"HSE06": 33, "DD-r²SCAN": 33, "HISS": 34, "r²SCAN": 32}, "Huang_Rhys_factor": {"HSE06": 130.0, "DD-r²SCAN": 140.0, "HISS": 140.0, "r²SCAN": 120.0}}], "electron_capture": {"reaction": "Ta_Hf–v_Zr(+1) + e⁻ → Ta_Hf–v_Zr(0)", "centre": "attractive", "energy_released_eV": {"HSE06": 4.13, "DD-r²SCAN": 4.66, "HISS": 4.49, "r²SCAN": 3.87}, "barrier_rests_on_an_extended_curve_in": "HSE06, DD-r²SCAN, HISS and r²SCAN", "barrier_on_the_curves_eV": {"HSE06": 0.01, "DD-r²SCAN": 0.0, "HISS": 0.04, "r²SCAN": 0.0}, "Marcus's_barrier_eV": {"HSE06": 0.03, "DD-r²SCAN": 0.08, "HISS": 0.01}, "no_cross_section": "No usable electron–phonon coupling was obtained."}, "hole_capture": {"reaction": "Ta_Hf–v_Zr(0) + h⁺ → Ta_Hf–v_Zr(+1)", "centre": "neutral", "energy_released_eV": {"HSE06": 1.49, "DD-r²SCAN": 1.67, "HISS": 2.01, "r²SCAN": 0.6}, "Marcus's_barrier_eV": {"HSE06": 0.28, "DD-r²SCAN": 0.26, "HISS": 0.27}, "no_cross_section": "No usable electron–phonon coupling was obtained."}, "agreement_between_methods": {"the_level_lies": {"in the gap's lower half": "HSE06, DD-r²SCAN, HISS and r²SCAN"}, "the_lower_barrier_on_the_curves_is": {"the electron's": "HSE06, DD-r²SCAN, HISS and r²SCAN"}, "the_electron's_capture_is": {"not inverted": "HSE06, DD-r²SCAN, HISS and r²SCAN"}, "the_hole's_capture_is": {"not inverted": "HSE06, DD-r²SCAN, HISS and r²SCAN"}, "range_of_λ_among_the_hybrids_as_percent_of_its_mean": 17}, "atoms_in_HSE06": {"orbital_that_takes_the_carrier": "By Löwdin's projections at x = 0.44 and one k-point, which can make like atoms differ, it has 41% on O1 (mostly p), 28% on O2 (mostly p) and 15% on O3 (mostly p), and 2% on the half of the atoms that is furthest from the defect.", "bonds_and_near_distances_that_change_most_Å_from_+1_to_0": ["O2–O1 1.423 → 2.972", "Hf1–O1 3.504 → 2.391", "O2–O3 2.300 → 3.074", "O12–O2 4.031 → 4.441", "O2–O13 4.401 → 4.788", "Hf2–O2 2.183 → 1.928", "Hf3–O2 2.215 → 1.965", "Zr2–O3 2.138 → 2.283", "O3–O1 1.431 → 1.307"], "columns": "atom | place at x = 0, in Å from the defect's middle | move to x = 1, in Å | moments at x = 0 and 1, in μB | Bader charges likewise", "nearest_atoms": ["O1 | -0.62 -0.87 -0.27 | 0.23 -0.49 -0.92 | 0.00 0.58 | -0.07 -0.29", "Ta1 | 0.14 2.39 1.98 | 0.00 -0.02 -0.01 | 0.00 0.00 | 3.10 3.10", "O2 | -0.82 -0.98 1.14 | 0.04 0.05 0.59 | 0.00 0.00 | -0.73 -1.30", "O3 | -1.92 -0.85 -0.88 | 0.27 -0.14 -0.34 | 0.00 0.33 | -0.72 -0.52", "O4 | 1.20 1.20 0.88 | 0.02 0.00 -0.02 | 0.00 0.00 | -1.26 -1.26", "O5 | -0.70 4.08 1.38 | 0.01 -0.01 0.01 | 0.00 0.00 | -1.34 -1.34", "O6 | -1.45 1.62 0.93 | 0.02 -0.01 -0.01 | 0.00 0.00 | -1.30 -1.30", "O7 | -1.15 1.46 3.31 | -0.02 0.05 0.03 | 0.00 0.00 | -1.35 -1.35", "O8 | 1.81 3.50 1.34 | 0.00 -0.01 0.01 | 0.00 0.00 | -1.35 -1.36", "O9 | 0.64 3.43 3.75 | 0.01 0.00 0.01 | 0.00 0.00 | -1.35 -1.35", "O10 | 1.38 -3.63 -1.74 | 0.00 -0.02 -0.01 | 0.00 0.00 | -1.41 -1.40", "O11 | 1.37 1.10 3.31 | -0.02 -0.01 -0.01 | 0.00 0.00 | -1.36 -1.36", "Hf1 | 0.09 -2.68 -3.18 | -0.02 0.05 0.02 | 0.00 0.01 | 2.75 2.76", "Zr1 | 2.61 -2.62 -0.38 | -0.02 -0.01 0.00 | 0.00 0.00 | 2.71 2.71", "O12 | -1.42 1.62 -1.88 | 0.01 -0.05 -0.01 | 0.00 0.01 | -1.34 -1.34", "O13 | 1.52 1.22 -1.87 | 0.00 0.01 -0.01 | 0.00 0.00 | -1.32 -1.32", "Zr2 | -2.89 -2.70 -0.42 | -0.01 -0.02 0.01 | 0.00 0.02 | 2.73 2.72", "Hf2 | 0.18 -2.69 2.06 | -0.04 0.10 0.03 | 0.00 0.00 | 2.79 2.75", "Hf3 | -2.50 0.16 2.01 | 0.09 -0.06 0.05 | 0.00 0.00 | 2.79 2.76"]}, "curves_in_HSE06": {"columns": "x | Q in u½Å | the cell's energy in eV above its own minimum, of Ta_Hf–v_Zr(+1) | of Ta_Hf–v_Zr(0). Brackets mark a point that the curve leaves out, as one charge's electrons are changing their state there or before it, and a dash one that wasn't obtained.", "points": ["-0.23 | -1.47 | 2.666 | –", "-0.18 | -1.17 | 1.450 | –", "-0.13 | -0.83 | 0.626 | –", "-0.10 | -0.61 | 0.299 | (4.226)", "0.00 | 0.00 | 0.000 | (3.777)", "0.11 | 0.70 | 0.225 | 2.970", "0.22 | 1.41 | 0.658 | 2.008", "0.33 | 2.11 | 1.092 | 1.393", "0.44 | 2.82 | 1.462 | 1.011", "0.56 | 3.52 | 1.738 | 0.731", "0.67 | 4.23 | 1.896 | 0.465", "0.78 | 4.93 | 1.993 | 0.217", "0.89 | 5.63 | 2.066 | 0.057", "1.00 | 6.34 | 2.147 | 0.000", "1.18 | 7.46 | 2.385 | 0.177", "1.32 | 8.34 | (2.834) | 0.663", "1.43 | 9.09 | – | 1.467", "1.54 | 9.77 | – | 2.675"]}, "host_crystal": {"primitive_cell_Å": ["0.0000 5.0511 0.0000", "-0.0077 0.0000 5.0781", "5.2654 0.0000 -0.0080"], "supercell_matrix": [[-2, 1, -1], [1, -2, -1], [-1, -2, 1]], "nearest_image_Å": 12.5, "means_over_directions_in_r²SCAN": {"optical_permittivity": 4.88, "static_permittivity": 23.6, "mean_longitudinal_optical_phonon_meV": 83}, "masses_of_one_band_and_valley_in_HSE06": {"electron": {"density_of_states": 1.8, "harmonic_mean": 1.8}, "hole": {"density_of_states": 2.5, "harmonic_mean": 1.7}}}, "notes_on_the_results": {"notes_with_values_in_HSE06_unless_they_name_another_method": ["The search for starts, in HSE06 or r²SCAN, met a state a little under its own lowest Ta_Hf–v_Zr(+1), at this charge or another, in which the host had rearranged further or another defect had formed. That state wasn't taken as a start.", "At the other charge's structure Ta_Hf–v_Zr(+1) has a lower electronic state than the one whose values are given: by 0.87 eV in HSE06 (net spin 2 μB), 1.06 eV in DD-r²SCAN (net spin 2 μB), 1.27 eV in HISS (net spin 2 μB) and 0.52 eV in r²SCAN (net spin 2 μB).", "This Ta_Hf–v_Zr(0) lies 0.16 eV above the lowest that was found at that charge, and so is metastable. The level between the two charges' lowest states is at 1.33 eV from the valence band's edge.", "In HSE06, DD-r²SCAN, HISS and r²SCAN an atom moves by over 0.6 Å, so one straight vibration describes the change only roughly."]}, "run_times": ["HSE06 relaxation and search for lower electronic states in our DFT code, 4 runs (143 atoms): 33 to 68 s each on one H100.", "HSE06 in our DFT code: both charges' relaxations, the points of both curves, and the searches for lower electronic states (143 atoms): 440 s on one H100.", "HSE06 relaxation of the perfect supercell, and band edges in the primitive cell, in our DFT code (144 atoms): 24 s on one H200.", "HSE06 electron–phonon couplings with the band edges in our DFT code (143 atoms): 61 s on one H100.", "DD-r²SCAN in our DFT code: both charges' relaxations, the points of both curves, and the searches for lower electronic states (143 atoms): 526 s on one H100.", "DD-r²SCAN relaxation of the perfect supercell, and band edges in the primitive cell, in our DFT code (144 atoms): 24 s on one H200.", "HISS in our DFT code: both charges' relaxations, the points of both curves, and the searches for lower electronic states (143 atoms): 455 s on one H100.", "HISS relaxation of the perfect supercell, and band edges in the primitive cell, in our DFT code (144 atoms): 34 s on one H200.", "r²SCAN in our DFT code: both charges' relaxations, the points of both curves, and the searches for lower electronic states (143 atoms): 1,849 s on 32 vCPUs (AMD EPYC 9755).", "r²SCAN relaxation of the perfect supercell, and band edges in the primitive cell, in our DFT code (144 atoms): 17 s on 32 vCPUs (AMD EPYC)."]}